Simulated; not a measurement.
{"formula": "C6H6N4O4", "space_group": "Cc", "property": "Bader charges", "method": {"name": "r²SCAN+rVV10, with Bader's analysis of the density", "program": "our DFT code", "known_error": "In our tests on over 100 crystals, our DFT code's and VASP's mean charges of an element differed by 0.01 e in the median, and by about 0.3 e at most, in perchlorates, where our DFT code's match a calculation with all the electrons."}, "notes": ["Sites are numbered by element in the order of the structure's list, and are given only where an element's atoms differ by 0.05 e or more.", "A Bader charge is not an oxidation state: in a salt it's usually smaller, and in an alloy it also counts how the atoms share the space.", "Our own script averages the atoms' charges, and gives any maximum of the density on a bond between two like atoms of a non-metal or metalloid to those atoms."], "caution": "The crystal's structure or ground state is in some doubt; see the notes after the results.", "structure": {"cell": {"a": 12.469, "b": 9.118, "c": 7.345, "beta": 122.05}, "sites": [["C", "4a", 0, 0.0315, 0], ["C", "4a", 0.0487, 0.3325, 0.0835], ["C", "4a", 0.1083, 0.0844, 0.1962], ["C", "4a", 0.1297, 0.2332, 0.2366], ["C", "4a", 0.4205, 0.3606, 0.3462], ["C", "4a", 0.4447, 0.2143, 0.3846], ["H", "4a", 0.032, 0.1866, 0.5668], ["H", "4a", 0.2106, 0.2707, 0.3866], ["H", "4a", 0.287, 0.37, 0.7708], ["H", "4a", 0.3406, 0.3979, 0.1945], ["H", "4a", 0.371, 0.2306, 0.7712], ["H", "4a", 0.3854, 0.1341, 0.2636], ["O", "4a", 0.0053, 0.4252, 0.4898], ["O", "4a", 0.1648, 0.4778, 0.8079], ["O", "4a", 0.1857, 0.1461, 0.827], ["O", "4a", 0.2824, 0.0409, 0.5318], ["N", "4a", 0.074, 0.4846, 0.1296], ["N", "4a", 0.1969, 0.0116, 0.8599], ["N", "4a", 0.3663, 0.3417, 0.7699], ["N", "4a", 0.4724, 0.39, 0.96]], "relaxed_in": "r²SCAN+rVV10", "starting_structure": "a measured one from the Crystallography Open Database"}, "values": {"mean_charges_e": {"C": 0.22, "H": 0.31, "O": -0.53, "N": -0.27}, "charges_of_unlike_sites_e": {"C1": 0.59, "C2": 0.33, "C3": 0.34, "C4": 0.05, "C5": 0.0, "C6": 0.01, "H1": 0.52, "H2": 0.17, "H3": 0.45, "H4": 0.11, "H5": 0.45, "H6": 0.16, "N1": 0.29, "N2": 0.27, "N3": -0.7, "N4": -0.92}, "mean_basin_volumes_Å3": {"C": 9.2, "H": 3.9, "O": 14.8, "N": 9.8}}, "ground_state": {"method": "r²SCAN+rVV10", "program": "our DFT code", "energy_above_hull_meV_per_atom": 525, "magnetic_order": "none"}, "notes_on_the_results": {"notes": ["The remaining notes are on the crystal's structure and ground state.", "Its volume ends 5% smaller than in the measured structure from which it began. The calculation leaves out thermal and zero-point expansion.", "Another structure of this formula, a measured one (COD 2218124) in space group P-1, made of separate C₆H₆O₄N₄ molecules whose atoms are bonded differently, lies 81 meV per atom below the crystal.", "In our tests on crystals of molecules, so narrow a gap in r²SCAN+rVV10 was typically 25 to 40% narrower than HSE06's, which may itself be too narrow."]}, "run_times": {"this_property": ["Our DFT code, r²SCAN+rVV10 single point with Bader charges (40 atoms, 120 k-points): 26 s on 16 vCPUs (Intel Xeon)."]}}